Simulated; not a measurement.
{"formula": "Rb5Te2Br2", "space_group": "Cmce", "property": "electric field gradients and quadrupole couplings", "method": {"name": "r²SCAN+rVV10", "program": "dft", "known_error": "In our tests on 74 crystals, none a known magnet or with a U, 83 quadrupole couplings lay typically 10% from the measured ones, but small ones can be far off, and in four salts with nearly degenerate d orbitals Fe's Mössbauer splittings were mostly 1.6 to 3 times too large."}, "notes": ["The gradients are for atoms at rest. Vzz is the tensor's principal value of largest size. A coupling is the size of eQVzz/h, for the isotope's tabulated quadrupole moment Q (Stone, IAEA, INDC(NDS)-0833, 2021). A site's number counts its element's sites in the structure's order.", "Spin–orbit coupling is left out, which can move the gradients at and beside Te. In our tests it moved some heavy elements' by next to nothing, and Bi's in Bi₂Se₃ by over half.", "The gradients are those of the magnetic state, whose order, uneven filling of the orbitals or slight distortion can give a site a gradient or an asymmetry that the structure's symmetry forbids. Where it makes a site's atoms differ, the largest is given. An NQR line leaves out the hyperfine field of that order, which would split it.", "The remaining notes are on the crystal's structure and ground state.", "Where the moments lie on non-metals, the gap in r²SCAN+rVV10 can be far narrower than a hybrid functional's.", "r²SCAN+rVV10 can choose the wrong magnetic order, or give one to a crystal that really has none."], "caution": "Some of these results are doubtful; see the notes after them.", "structure": {"cell": {"a": 17.289, "b": 9.252, "c": 9.31}, "sites": [["Rb", "4a", 0, 0, 0], ["Rb", "16g", 0.1405, 0.1668, 0.3374], ["Te", "8f", 0, 0.129, 0.63], ["Br", "8d", 0.2022, 0, 0]], "relaxed_in": "r²SCAN+rVV10", "starting_structure": "a guess, made by putting other elements into a known structure and scaling its cell"}, "values": {"sites": {"Rb1": {"Vzz_1e21_V_per_m2": 3.24, "asymmetry": 0.13, "isotope": "87Rb", "quadrupole_coupling_size_MHz": 10.5, "highest_NQR_line_MHz": 5.25}, "Rb2": {"Vzz_1e21_V_per_m2": -1.37, "asymmetry": 0.86, "isotope": "87Rb", "quadrupole_coupling_size_MHz": 4.44, "highest_NQR_line_MHz": 2.48}, "Te": {"Vzz_1e21_V_per_m2": 40.0, "asymmetry": 0.13}, "Br": {"Vzz_1e21_V_per_m2": -1.34, "asymmetry": 0.69, "Vzz_axis": "along a (towards a neighbouring Rb)", "isotope": "79Br", "quadrupole_coupling_size_MHz": 10.0, "highest_NQR_line_MHz": 5.39}}}, "ground_state": {"method": "r²SCAN+rVV10", "program": "dft", "energy_above_hull_meV_per_atom": 50, "magnetic_order": "ferromagnetic", "kind_of_order_is_decided_in_this_method": false}, "notes_on_the_results": {"notes": ["By Löwdin's projections, Br's p orbital along the axis of Vzz holds 1.93 electrons, and the two across it 1.93 each on average. These counts move charge from anions to cations, so they compare only between sites with like neighbours, and to about 0.03 electron. In our tests an imbalance of under 0.2 electron followed the gradient poorly.", "Where the asymmetry is near 1, Vzz's sign and axis say little.", "The remaining notes are on the crystal's structure and ground state.", "The magnetic order is undecided, since the lowest states are too close to rank with confidence."]}, "run_times": {"this_property": ["r²SCAN+rVV10 single point with electric field gradients (18 atoms, 72 k-points, spin-polarised): 52 s on 16 vCPUs (Intel Xeon).", "r²SCAN+rVV10 single point (18 atoms, 72 k-points, spin-polarised): 57 s on 16 vCPUs (Intel Xeon).", "Together these used 29 vCPU-minutes."]}}